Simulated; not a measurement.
{"formula": "Ti4V2Ga3", "space_group": "C2/m", "property": "altermagnetism and spin splitting", "method": {"name": "r²SCAN", "program": "dft", "known_error": "Its classing of a given order agreed with a second analysis for all 137 antiferromagnets in our tests, so it is as sure as the calculated order and structure."}, "notes": ["These values belong to the calculated collinear order, which may well not be the real one, and another order would have others.", "In the calculated order, spins are opposed in all of the V–V pairs at 2.66 Å and in none at 3.21 Å. The real crystal's pattern can be another."], "caution": "The crystal's structure or ground state is in some doubt; see the notes after the results.", "values": {"is_altermagnet": false, "largest_spin_moment_within_a_sphere_μB": 1.61}, "structure": {"cell": {"a": 13.349, "b": 3.212, "c": 6.994, "beta": 111.32}, "sites": [["Ti", "4i", 0.2062, 0, 0.319], ["Ti", "4i", 0.4585, 0, 0.6665], ["V", "4i", 0.3307, 0, 0.007], ["Ga", "2a", 0, 0, 0], ["Ga", "4i", 0.1325, 0, 0.6685]], "relaxed_in": "r²SCAN", "starting_structure": "a calculated one from the Alexandria database"}, "ground_state": {"method": "r²SCAN", "program": "dft", "energy_above_hull_meV_per_atom": 106, "magnetic_order": "antiferromagnetic"}, "notes_on_the_results": {"notes": ["It isn't an altermagnet, since an inversion takes one spin's atoms to the other's, which makes the two spins' bands the same at every k-point. None of the orders that were searched is one.", "The remaining notes are on the crystal's structure and ground state.", "Only some starts reach its moments, and DFT often gives such a metal moments that the real one lacks, so this one's may not be real."]}}